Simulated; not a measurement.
{"formula": "Ba2Pd5B4", "space_group": "C2/m", "property": "electric field gradients and quadrupole couplings", "method": {"name": "r²SCAN", "program": "our DFT code", "known_error": "In our tests on 74 crystals, 83 quadrupole couplings of various elements lay typically 10% from the measured ones, and within 25% four times in five, though small ones can be far off."}, "notes": ["The gradients are for atoms at rest. Vzz is the tensor's principal value of largest size. A coupling is the size of eQVzz/h, for the isotope's tabulated quadrupole moment Q (Stone, IAEA, INDC(NDS)-0833, 2021). A site's number counts its element's sites in the structure's order."], "caution": "Some of these results are doubtful; see the notes after them.", "structure": {"cell": {"a": 10.347, "b": 5.626, "c": 7.579, "beta": 125.17}, "sites": [["Ba", "4i", 0.2788, 0, 0.868], ["Pd", "2a", 0, 0, 0], ["Pd", "8j", 0.0787, 0.2447, 0.3712], ["B", "4i", 0.2242, 0, 0.3334], ["B", "4i", 0.4051, 0, 0.3929]], "relaxed_in": "r²SCAN", "starting_structure": "a calculated one from the Alexandria database"}, "values": {"sites": {"Ba": {"Vzz_1e21_V_per_m2": -4.88, "asymmetry": 0.19, "isotope": "137Ba", "quadrupole_coupling_size_MHz": 27.9, "highest_NQR_line_MHz": 14.0}, "Pd1": {"Vzz_1e21_V_per_m2": -20.9, "asymmetry": 0.02, "isotope": "105Pd", "quadrupole_coupling_size_MHz": 333, "highest_NQR_line_MHz": 99.9}, "Pd2": {"Vzz_1e21_V_per_m2": -10.3, "asymmetry": 0.39, "isotope": "105Pd", "quadrupole_coupling_size_MHz": 164, "highest_NQR_line_MHz": 47.8}, "B1": {"Vzz_1e21_V_per_m2": -1.92, "asymmetry": 0.1, "Vzz_axis": "towards a neighbouring B", "isotope": "11B", "quadrupole_coupling_size_MHz": 1.89, "highest_NQR_line_MHz": 0.945}, "B2": {"Vzz_1e21_V_per_m2": -1.83, "asymmetry": 0.04, "Vzz_axis": "at 21° to its shortest bond (to B)", "isotope": "11B", "quadrupole_coupling_size_MHz": 1.79, "highest_NQR_line_MHz": 0.898}}}, "ground_state": {"method": "r²SCAN", "program": "our DFT code", "energy_above_hull_meV_per_atom": 90, "magnetic_order": "none"}, "notes_on_the_results": {"notes": ["By Löwdin's projections, B1's p orbital along the axis of Vzz holds 1.03 electrons, and the two across it 0.75 each on average; B2's p orbital along the axis of Vzz holds 0.98 electrons, and the two across it 0.83 each on average. These counts move charge from anions to cations, so they compare only between sites with like neighbours, and to about 0.03 electron. In our tests such counts followed large changes of a gradient, but not always those of about 10%.", "The gradient at Pd1 and Pd2 is what is left of large parts that cancel. In our repeats of gradients over 0.3 × 10²¹ V/m² that passed our other checks, our DFT code's and VASP's sizes differed by over a quarter at 3 of 36 sites of Pd and 12 of 55 of Pt.", "At Ba, Pd1 and Pd2, a coarser mesh of k-points may change the gradient by up to a quarter, or by 0.04 × 10²¹ V/m² where it is small."]}, "run_times": {"this_property": ["Our DFT code, r²SCAN single point with electric field gradients, 2 runs (11 atoms): 8 s (525 k-points) and 11 s (1,008 k-points) on 16 vCPUs (AMD EPYC).", "Our DFT code, r²SCAN single point (11 atoms, 525 k-points): 14 s on 16 vCPUs (Intel Xeon).", "Together these used 8.8 vCPU-minutes."]}}